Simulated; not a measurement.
{"formula": "LaGa", "space_group": "Cmcm", "property": "phonon spectrum", "method": {"name": "harmonic phonons by finite displacements in r²SCAN", "program": "The DFT code for the forces and phonopy 4.13 for the interpolation, with our own scripts for the force constants and sums"}, "notes": ["The force constants are from frozen waves at 12 distinct wavevectors, on a superlattice that is at least 12 Å across.", "The electrons are smeared by 0.15 eV, which weakens any anomaly that comes from the Fermi surface.", "The zone's boundary is listed only where a wave doubles the cell.", "The k-points can move a metal's low modes far: in our tests a denser mesh raised one by half in one metal, and made a large imaginary one real in another.", "The spectrum is that of this magnetic state, and weak moments that the real metal lacks could hide an instability.", "The dispersion's lines are in the reciprocal axes of the conventional cell, and run from Γ up to the wave that doubles the primitive cell. A point with * is interpolated, which is least sure for the lowest branches, and can make a real mode imaginary.", "r²SCAN can invent an imaginary mode in a magnetic metal: in our test it gave a stable ferromagnet (hcp Co) a large one, in two programs.", "A negative frequency is an imaginary one.", "Wavevectors q are in the reciprocal axes of the conventional cell. After ≡ comes the shortest equivalent one."], "caution": "Some of these results are doubtful; see the notes after them.", "values": {"has_imaginary_modes": null, "most_imaginary_frequency_cm-1": null, "most_imaginary_at": null, "highest_frequency_cm-1": null, "optical_frequencies_at_gamma_cm-1": null, "frequencies_at_zone_boundary_cm-1": null, "dispersion_cm-1": null, "density_of_states": null, "mean_frequency_cm-1": null, "zero_point_energy_meV_per_atom": null, "vibrational_entropy_J_per_K_mol_atoms": null, "isochoric_heat_capacity_J_per_K_mol_atoms": null}, "structure": {"cell": {"a": 4.599, "b": 11.481, "c": 4.249}, "sites": [["La", "4c", 0, 0.1389, 0.25], ["Ga", "4c", 0, 0.4328, 0.25]], "relaxed_in": "r²SCAN", "starting_structure": "a calculated one from the Materials Project"}, "ground_state": {"method": "r²SCAN", "program": "dft", "energy_above_hull_meV_per_atom": 0, "magnetic_order": "ferromagnetic", "kind_of_order_is_decided_in_this_method": false}, "notes_on_the_results": {"notes": ["Harmonic force constants are symmetric, but those from this crystal's frozen waves depart from that by up to 0.9 eV/Å², where under 0.01 is usual. So the waves' forces are unsound, perhaps because the electrons didn't keep one state as the atoms moved, and they don't show whether the crystal would distort. None of the spectrum's numbers counts as a value.", "The imaginary modes weren't calculated again with more k-points, although too few can make one where the bands are steep.", "There are imaginary modes at 4 of the 12 wavevectors that were calculated. The lowest calculated mode is 144i cm⁻¹ at q = (1/2, 0, 0). It has 87% of its kinetic energy on La and 13% on Ga, and moves the atoms mostly along a. La moves furthest.", "The sums over the modes don't count as values, since they need every mode to be real. With every imaginary mode, which is 5.5% of all, taken as a real one of the same size, the sums over the zone give a mean frequency of 101 cm⁻¹, a zero-point energy of 18.7 meV per atom, and at 298 K an entropy of 46.2 and a heat capacity of 24.4 J/(K·mol of atoms). The lowest gap in the spectrum runs from 148 to 158 cm⁻¹.", "The forces are those of its calculated ferromagnetic order at 0 K.", "The remaining notes are on the crystal's structure and ground state.", "Learned potentials relaxed some other structures of this formula and put them higher, and DFT didn't calculate them, so one may still be lower.", "DFT often gives a metal weak moments that the real one lacks, so this one's may not be real."], "on_the_method": {"known_error": "This calculation's forces are unsound, so the errors that the method had in our tests don't apply to it."}}, "run_times": {"this_property": ["r²SCAN single point, 43 runs (spin-polarised): from 29 s (4 atoms, 1,536 k-points) to 20 min (16 atoms, 384 k-points) on 16 vCPUs (AMD EPYC), summing to 6.6 h.", "phonopy, phonon spectrum and thermal properties from given force constants (4 atoms): 2 s on 4 vCPUs (AMD EPYC).", "phonopy, phonon density of states from given force constants (4 atoms): 1 s on 4 vCPUs (AMD EPYC).", "phonopy, phonon dispersion from given force constants (4 atoms): 1 s on 4 vCPUs (AMD EPYC).", "Together these used 106 vCPU-hours."]}}